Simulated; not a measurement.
{"formula": "Na5Cm4Si4O16F", "space_group": "I-4", "property": "relaxed structure and formation energy", "method": {"name": "r²SCAN", "program": "dft", "known_error": "On compounds of Pa to Cm in our tests, with or without rVV10, it missed over 50 measured formation enthalpies by 0.07 to 0.08 eV per atom and 147 volumes by 2.2% on average."}, "notes": ["DFT took every step of the relaxation. No distortion of lower symmetry was looked for, except any that an order of spins or orbitals brings, so the crystal may be unstable against one.", "The values with spin–orbit coupling rest on a further run, with no atom moved and the spins started along c. All the others leave it out. With Pa to Cm we haven't tested the coupling's effect on the formation energy against measurement, and it can differ much between functionals and between programs.", "The hull is built from a list of measured and predicted phases of these elements, in the same method. Most of those were relaxed by a learned potential and then loosely by DFT, which in a few left the potential's cell as it was.", "In our tests the cohesive energies of Th to Cm missed by up to 1 eV per atom.", "The density takes Cm's mass number as 247.", "A label such as Na1 counts that element's sites, in the structure's order.", "Our list of phases has no other structure of this formula, so none was compared.", "Nearly all the compounds of Cm from which the hull is built are copies of like elements' compounds, so a missing competing phase is likelier than usual.", "Curium has no stable isotope, so this crystal is radioactive.", "The gap in r²SCAN is typically 20 to 30% too narrow, by our tests.", "With spin–orbit coupling a gap in r²SCAN is usually too narrow, so it needn't be nearer the real one than the gap without.", "r²SCAN can choose the wrong magnetic order, or give one to a crystal that really has none."], "values": {"formation_energy_eV_per_atom": -3.075, "energy_above_hull_meV_per_atom": 0, "cohesive_energy_eV_per_atom": 5.93, "band_gap_eV": 4.29, "gap_is_direct": false, "least_direct_gap_eV": 4.32, "density_g_per_cm3": 6.42, "volume_Å3_per_atom": 12.85, "magnetic_order": "antiferromagnetic", "kind_of_order_is_decided_in_this_method": true, "net_moment_μB_per_formula_unit": 0.0, "formation_energy_with_spin_orbit_eV_per_atom": -3.064, "band_gap_with_spin_orbit_eV": 3.68, "dimensions_of_bonding": 3, "is_polar": false, "nearest_neighbours_Å": {"Si–O": 1.62, "Cm–O": 2.34, "Na–O": 2.43, "Cm–F": 2.59}, "neighbours": {"Na1": "8 O (4 at 2.57 and 4 at 2.94 Å) and 2 F at 2.74 Å", "Na2": "7 O at 2.43 to 2.98 Å [1 more O at 3.25 Å]", "Cm": "7 O at 2.34 to 2.59 Å and 1 F at 2.59 Å", "Si": "4 O (1 at 1.62, 2 at 1.63 and 1 at 1.64 Å) [SiO₄ tetrahedron, angles 104 to 112°]", "O1": "1 Si at 1.63 Å, 2 Cm at 2.34 and 2.42 Å and 2 Na at 2.63 and 2.94 Å", "O2": "1 Si at 1.62 Å, 2 Cm at 2.39 and 2.44 Å and 2 Na at 2.57 and 2.91 Å", "O3": "1 Si at 1.63 Å, 4 Na (3 at 2.43 to 2.54 and 1 at 2.98 Å) and 1 Cm at 2.49 Å", "O4": "1 Si at 1.64 Å, 2 Cm at 2.40 and 2.59 Å and 1 Na at 2.43 Å", "F": "4 Cm at 2.59 Å and 2 Na at 2.74 Å"}, "shortest_distances_of_other_pairs_Å": {"Cm–Si": 3.01, "Na–Si": 3.14, "Na–Na": 3.28, "Na–Cm": 3.48, "Cm–Cm": 3.66}, "lowest_mixture_of_other_formulas": [{"formula": "NaCmSiO4", "space_group": "Pna2_1", "share_of_atoms": 0.933, "formation_energy_eV_per_atom": -3.08, "structure_is_by_analogy": true}, {"formula": "NaF", "space_group": "Fm-3m", "share_of_atoms": 0.067, "formation_energy_eV_per_atom": -2.951, "structure_is_from": "the Materials Project"}], "energy_above_that_mixture_meV_per_atom": -4}, "structure": {"cell": {"a": 11.861, "c": 5.48}, "sites": [["Na", "2a", 0, 0, 0], ["Na", "8g", 0.0886, 0.3941, 0.4847], ["Cm", "8g", 0.1169, 0.8161, 0.4781], ["Si", "8g", 0.1019, 0.2476, 0.9901], ["O", "8g", 0.0354, 0.214, 0.7405], ["O", "8g", 0.047, 0.1841, 0.2243], ["O", "8g", 0.1061, 0.3842, 0.0275], ["O", "8g", 0.2026, 0.7687, 0.0561], ["F", "2b", 0, 0, 0.5]], "relaxed_in": "r²SCAN", "before_relaxation": {"source": "a guess, made by putting other elements into another crystal's structure, with its cell estimated from like compounds, by learned potentials and a fit to DFT's volumes", "space_group": "I-4", "cell": {"a": 11.86, "c": 5.469}, "sites": [["Na", "2a", 0, 0, 0], ["Na", "8g", 0.0895, 0.3945, 0.4858], ["Cm", "8g", 0.1168, 0.816, 0.4773], ["Si", "8g", 0.1021, 0.2477, 0.9889], ["O", "8g", 0.0362, 0.2153, 0.7377], ["O", "8g", 0.0475, 0.1833, 0.2221], ["O", "8g", 0.1064, 0.3837, 0.0283], ["O", "8g", 0.2034, 0.7689, 0.0593], ["F", "2b", 0, 0, 0.5]]}}, "notes_on_the_results": {"notes": ["Through its 8 O and 2 F, Na1 shares faces with 8 Cm, edges with 4 Si, and corners with 10 Na. Through its 7 O, Na2 shares faces with 2 Cm, edges with 5 Na, 1 Cm and 2 Si, and corners with 4 Na, 2 Cm and 3 Si. Through its 7 O and 1 F, Cm shares faces with 4 Na and 2 Cm, edges with 1 Na and 2 Si, and corners with 2 Na, 3 Cm and 3 Si. Through its 4 O, Si shares edges with 3 Na and 2 Cm, and corners with 3 Na and 3 Cm.", "The formation energy is relative to bcc Na, antiferromagnetic distorted double hcp Cm, diamond Si, O₂ molecules and F₂ molecules.", "The relaxed crystal is itself among the listed phases, one built by analogy with a form of Na₅Nd₄Si₄O₁₆F.", "The band gap is indirect, from the zone-boundary point k = (0.5, 0.5, 0) to Γ. The least direct gap lies at Γ. Here k is in the reciprocal axes of the conventional cell."]}, "run_times": {"relaxation_and_ground_state": ["r²SCAN single point, 2 runs (30 atoms, 24 k-points, spin-polarised): 33 s (light settings) and 41 s on 4 vCPUs (AMD EPYC).", "r²SCAN single point, 12 runs (spin-polarised): from 10 s (30 atoms, 24 k-points, light settings) to 2.6 min (30 atoms, 160 k-points) on 16 vCPUs, summing to 9.2 min.", "r²SCAN relaxation (30 atoms, 24 k-points, spin-polarised, 7 steps): 54 s on 16 vCPUs (AMD EPYC).", "r²SCAN single point with band energies, 3 runs (30 atoms, spin-polarised): from 22 s (24 k-points, bands at 10 k-points) to 11 min (160 k-points, bands at 64 k-points) on 16 vCPUs, summing to 12 min.", "r²SCAN+SOC single point with band energies, 2 runs (30 atoms, 24 k-points): 3.9 min (bands at 10 k-points) and 86 min (with a search for the band edges over many further k-points) on 16 vCPUs (Intel Xeon).", "Together these used 30 vCPU-hours."]}}